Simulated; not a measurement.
{"formula": "FrGdGeS4", "space_group": "P2_12_12_1", "property": "Mössbauer parameters", "of": {"nucleus": "155Gd"}, "method": {"name": "r²SCAN+rVV10", "program": "dft", "known_error": "In our tests its isomer shifts missed 17 measured ones by 0.02 mm/s on average, of a range of 0.7."}, "notes": ["The parameters are for atoms at rest. Velocities are for the γ ray of 86.5 keV. The coupling is eQVzz, for the ground level's tabulated quadrupole moment Q of +1270 mb (Stone, IAEA, INDC(NDS)-0833, 2021).", "The isomer shift is against a source in SmPd₃, from the density at the nucleus by a straight line that is fitted to the measured shifts of 17 sites. Thirteen of those sites are in closely related silicides, and none is in an oxide. In our tests on three metals, Vzz was 0.4 to 1.6 times the measured one.", "Spin–orbit coupling is left out, which can move the gradients at and beside Gd. In our tests it moved some heavy elements' by next to nothing, and Bi's in Bi₂Se₃ by over half.", "The gradients are those of the magnetic state, whose order, uneven filling of the orbitals or slight distortion can give a site a gradient or an asymmetry that the structure's symmetry forbids.", "The remaining notes are on the crystal's structure and ground state.", "Nearly all the compounds of Fr from which the hull is built are copies of like elements' compounds, so a missing competing phase is likelier than usual.", "The gap in r²SCAN+rVV10 is typically 20 to 30% too narrow, by our tests.", "r²SCAN+rVV10 can choose the wrong magnetic order, or give one to a crystal that really has none."], "caution": "The crystal's structure or ground state is in some doubt; see the notes after the results.", "structure": {"cell": {"a": 6.438, "b": 6.774, "c": 17.965}, "sites": [["Fr", "4a", -0.0015, 0.0093, 0.0306], ["Gd", "4a", 0.207, 0.0172, 0.7722], ["Ge", "4a", 0.2094, 0.5196, 0.167], ["S", "4a", 0.0623, 0.0149, 0.4058], ["S", "4a", 0.0594, 0.2428, 0.6475], ["S", "4a", 0.0982, 0.7508, 0.6558], ["S", "4a", 0.1017, 0.5825, 0.2813]], "relaxed_in": "r²SCAN+rVV10", "starting_structure": "a guess, made by putting other elements into another crystal's structure, with its cell estimated from like compounds, by learned potentials and a fit to DFT's volumes"}, "values": {"sites": {"Gd": {"isomer_shift_mm_per_s": 0.56, "quadrupole_coupling_mm_per_s": -3.37, "Vzz_1e21_V_per_m2": -7.66, "asymmetry": 0.62, "Vzz_axis": "at 54° to its shortest bond (to S)"}}}, "ground_state": {"method": "r²SCAN+rVV10", "program": "dft", "energy_above_hull_meV_per_atom": 0, "magnetic_order": "antiferromagnetic", "kind_of_order_is_decided_in_this_method": false}, "notes_on_the_results": {"notes": ["No hyperfine field is given, since in our tests at Eu and Gd its contact part was 3 to 8 times the whole measured field.", "The remaining notes are on the crystal's structure and ground state.", "The magnetic order is undecided, since the lowest states are too close to rank with confidence.", "The gap depends on the order: in r²SCAN+rVV10 and on the same k-points, another state, with a net moment of 3.5 μB per formula unit, has a gap that is 0.07 eV narrower."]}, "run_times": {"this_property": ["r²SCAN+rVV10 single point with electric field gradients (28 atoms, 60 k-points, spin-polarised): 3.6 min on 16 vCPUs (Intel Xeon)."]}}